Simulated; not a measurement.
{"formula": "SrAsF5", "space_group": "Pbcm", "property": "large polarons", "method": {"name": "r²SCAN, by Fröhlich's model and Feynman's solution of it, from the band masses, the Born charges and the vibrations at Γ", "program": "dft", "known_error": "In our tests on six simple semiconductors and halides, the electrons' coupling lay within 20% of the value that follows from measurements in five (listed by Devreese, arXiv:cond-mat/0004497) and was half of it in CuCl (whose measured phonon we took from memory), and holes, edges of d or f bands and compounds of Pb, Bi or Po weren't tested."}, "notes": ["Spin–orbit coupling is left out. Where an edge is made of the levels of As, other than s levels, it can change that carrier's mass severalfold, and the other values change with the mass.", "Masses are in electron masses, at the polar phonons' energy from each band edge, and α is the Fröhlich coupling. The model leaves out short-range forces, which can trap a carrier whatever its α.", "Here k is in the reciprocal vectors of the cell that is given.", "The remaining notes are on the crystal's structure and ground state.", "The gap of a halide in r²SCAN is typically 25 to 35% too narrow, by our tests."], "caution": "Some of these results are doubtful; see the notes after them.", "values": {"electron_frohlich_coupling": 6.32, "electron_polaron_binding_meV": null, "electron_polaron_mass_m_e": null, "hole_frohlich_coupling": 10.5, "hole_polaron_binding_meV": null, "hole_polaron_mass_m_e": null, "mean_longitudinal_polar_phonon_meV": 46}, "structure": {"cell": {"a": 4.407, "b": 8.725, "c": 10.788}, "sites": [["Sr", "4c", -0.0096, 0.25, 0], ["As", "4d", 0.3697, 0.5653, 0.25], ["F", "4d", 0.089, 0.7144, 0.25], ["F", "8e", 0.0982, 0.0108, 0.6176], ["F", "8e", 0.5257, 0.6968, 0.1153]], "relaxed_in": "r²SCAN", "starting_structure": "a guess, made by putting other elements into another crystal's structure, and relaxing or resizing it with learned potentials"}, "ground_state": {"method": "r²SCAN", "program": "dft", "energy_above_hull_meV_per_atom": 28, "magnetic_order": "none"}, "notes_on_the_results": {"notes": ["ε∞ is 2.41 and ε₀ is 12.9, and 1/ε∞ − 1/ε₀, as a mean over directions, is 0.331. The longitudinal polar modes that screen most lie between 22 and 61 meV.", "Electrons, at Γ: the conductivity mass is 1.2, and α uses ⟨√m⟩² = 1.2. Summed over the polar modes, α is 6.32, and with a mean phonon of 46 meV the length √(ħ/2mω) is 8.4 Å. The polaron is bound by 328 meV, and its mass is 10. The polaron's binding and mass count as no value, since so strongly coupled a carrier may well trap itself and hop, which a large polaron's model doesn't describe. Another valley at the zone-boundary point k = (0.5, 0, 0), 0.06 eV further from the gap, is left out.", "Holes, at the zone-boundary point k = (0.5, 0, 0): the conductivity mass is 2.8, and α uses ⟨√m⟩² = 3.2. Summed over the polar modes, α is 10.54, and with a mean phonon of 45 meV the length √(ħ/2mω) is 5.1 Å. The polaron is bound by 664 meV, and its mass is 870. With the band's anisotropy, the coupling is taken to add to the polaron's mass as α = 12.20 would in a round band. By direction and band, the masses run from about 1.5 to 6.1 or more, so one mass stands for them only roughly. The polaron's binding and mass count as no value, since so strongly coupled a carrier may well trap itself and hop, which a large polaron's model doesn't describe."]}, "run_times": {"this_property": ["r²SCAN DFPT Γ-point phonons, permittivity and Born charges with their ground state (28 atoms, 45 k-points, further k-points of its own for the field's response): 1.9 min on 16 vCPUs (Intel Xeon).", "r²SCAN single point with band energies, 4 runs (28 atoms, 45 k-points): from 9 s (bands at 10 k-points) to 34 s (bands at 56 k-points) on 16 vCPUs (Intel Xeon), summing to 88 s.", "r²SCAN single point with band energies (28 atoms, 45 k-points, bands at 1 k-point): 27 s on 4 vCPUs (Intel Xeon).", "Together these used 56 vCPU-minutes."]}}